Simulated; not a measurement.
{"formula": "LiInSn2Cl6", "space_group": "R3", "property": "relaxed structure and formation energy", "method": {"name": "r²SCAN+rVV10", "program": "dft", "known_error": "On layered crystals in our tests, it missed measured formation enthalpies by 0.08 eV per atom and volumes by 1.9% on average. Its competing phases and elements may have used any of our builds. Put on one zero, their energies agreed within 0.13 meV per atom in nine of ten, but about one magnetic run in fifty ended in another state."}, "notes": ["The values with spin–orbit coupling rest on a further run, with no atom moved. All the others leave it out.", "The hull is built from a list of measured and predicted phases of these elements, in the same method. Most of those were relaxed by a learned potential and then loosely by DFT, which in a few left the potential's cell as it was.", "A label such as Sn1 counts that element's sites, in the structure's order.", "The formation energy is relative to bcc Li, fcc In, grey Sn and Cl₂ molecules.", "Our list of phases has no other structure of this formula, so none was compared.", "The gap of a halide in r²SCAN+rVV10 is typically 25 to 35% too narrow, by our tests."], "values": {"formation_energy_eV_per_atom": -1.287, "energy_above_hull_meV_per_atom": 88, "cohesive_energy_eV_per_atom": 3.19, "band_gap_eV": 2.63, "gap_is_direct": false, "least_direct_gap_eV": 2.7, "density_g_per_cm3": 3.35, "volume_Å3_per_atom": 28.33, "magnetic_order": "none", "formation_energy_with_spin_orbit_eV_per_atom": -1.28, "band_gap_with_spin_orbit_eV": 2.54, "least_direct_gap_with_spin_orbit_eV": 2.59, "dimensions_of_bonding": 2, "is_polar": true, "nearest_neighbours_Å": {"Sn–Cl": 2.56, "Li–Cl": 2.58, "In–Cl": 2.96}, "neighbours": {"Li": "6 Cl (3 at 2.58 and 3 at 2.60 Å) [LiCl₆ octahedron]", "In": "3 Cl at 2.96 Å [InCl₃ trigonal pyramid]", "Sn1": "3 Cl at 2.56 Å [SnCl₃ trigonal pyramid]", "Sn2": "6 Cl (3 at 2.64 and 3 at 3.06 Å)", "Cl1": "2 Sn at 2.56 and 3.06 Å and 1 Li at 2.60 Å", "Cl2": "1 Li at 2.58 Å, 1 Sn at 2.64 Å and 1 In at 2.96 Å"}, "shortest_distances_of_other_pairs_Å": {"In–Sn": 3.96, "Li–Sn": 3.97}, "lowest_mixture_of_other_formulas": [{"formula": "InCl3", "space_group": "C2/m", "share_of_atoms": 0.4, "formation_energy_eV_per_atom": -1.461, "structure_is_by_analogy": true}, {"formula": "SnCl2", "space_group": "Pnma", "share_of_atoms": 0.3, "formation_energy_eV_per_atom": -1.218, "structure_is_from": "the Materials Project"}, {"formula": "LiCl", "space_group": "Fm-3m", "share_of_atoms": 0.2, "formation_energy_eV_per_atom": -2.126, "structure_is_from": "the Materials Project"}, {"formula": "Sn", "share_of_atoms": 0.1}], "energy_above_that_mixture_meV_per_atom": 88}, "structure": {"cell": {"a": 6.875, "c": 20.762}, "sites": [["Li", "3a", 0, 0, 0], ["In", "3a", 0, 0, 0.4693], ["Sn", "3a", 0, 0, 0.1917], ["Sn", "3a", 0, 0, 0.6602], ["Cl", "9b", 0.0076, 0.3977, 0.5913], ["Cl", "9b", 0.0437, 0.7119, 0.7346]], "relaxed_in": "r²SCAN+rVV10", "before_relaxation": {"source": "a calculated one from the Alexandria database", "space_group": "R3", "cell": {"a": 7.086, "c": 20.836}, "sites": [["Li", "3a", 0, 0, 0], ["In", "3a", 0, 0, 0.4711], ["Sn", "3a", 0, 0, 0.1939], ["Sn", "3a", 0, 0, 0.6702], ["Cl", "9b", 0.0039, 0.3683, 0.5918], ["Cl", "9b", 0.0597, 0.7136, 0.7401]]}}, "notes_on_the_results": {"notes": ["DFT reaches this structure both by itself and after a learned potential has taken the relaxation's first steps. No distortion of lower symmetry was looked for, except any that an order of spins or orbitals brings, so the crystal may be unstable against one.", "Through its 6 Cl, Li shares edges with 3 Sn, and corners with 3 In and 3 Sn. Through its 3 Cl, In shares corners with 3 Li and 3 Sn. Through its 3 Cl, Sn1 shares corners with 3 Li and 3 Sn (Sn–Cl–Sn 119°). Through its 6 Cl, Sn2 shares edges with 3 Li, and corners with 3 In and 3 Sn (Sn–Cl–Sn 119°).", "The strongest bonds, judged by their lengths, form layers, and the shortest contact between those is Sn–Cl at 3.36 Å.", "No moments survive from a start with parallel spins.", "The band gap is indirect, from Γ to a point near k = (0.53, −0.34, 1.16). The least direct gap lies at Γ. Here k is in the reciprocal axes of the conventional cell."]}, "run_times": {"relaxation_and_ground_state": ["The learned potential PET-MAD, first guess at the structure, which DFT may not use (10 atoms): 11 s on 4 vCPUs (Intel Xeon).", "r²SCAN+rVV10 single point, 3 runs (10 atoms): from 11 s (25 k-points) to 25 s (50 k-points, spin-polarised) on 4 vCPUs (Intel Xeon), summing to 55 s.", "r²SCAN+rVV10 relaxation, 2 runs (10 atoms): 11 s (196 k-points, 2 steps) and 15 s (50 k-points, 10 steps) on 16 vCPUs (Intel Xeon).", "r²SCAN+rVV10 relaxation, 2 runs (10 atoms, 25 k-points): 15 s (6 steps) and 20 s (7 steps) on 4 vCPUs (Intel Xeon).", "r²SCAN+rVV10 single point with band energies, 3 runs (10 atoms, 50 k-points): from 21 s (bands at 19 k-points) to 31 s (bands at 41 k-points) on 4 vCPUs (Intel Xeon), summing to 76 s.", "r²SCAN+rVV10+SOC single point with band energies (10 atoms, 25 k-points, bands at 11 k-points): 5 s on 16 vCPUs (AMD EPYC).", "Together these used 20 vCPU-minutes."]}}